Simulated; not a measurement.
{"formula": "Ca3NiAg", "space_group": "P2_1/m", "property": "relaxed structure and formation energy", "method": {"name": "r²SCAN", "program": "dft", "known_error": "On magnetic metals in our tests, it missed measured formation enthalpies by 0.08 eV per atom and volumes by 2% on average. Its competing phases and elements may have used one too. Put on one zero, their energies agreed within 0.13 meV per atom in nine of ten, but about one magnetic run in fifty ended in another state."}, "notes": ["A learned potential took the relaxation's first steps, and DFT finished it. No distortion of lower symmetry was looked for, except any that an order of spins or orbitals brings, so the crystal may be unstable against one.", "The hull is built from a list of measured and predicted phases of these elements, in the same method. Most of those were relaxed by a learned potential and then loosely by DFT, which in a few left the potential's cell as it was.", "In our tests the cohesive energies of 22 transition metals missed by 0.4 eV per atom on average, and a compound carries its elements' errors in proportion.", "The states at the Fermi level are averaged over about 0.1 eV.", "A label such as Ca1 counts that element's sites, in the structure's order.", "The formation energy is relative to fcc Ca, ferromagnetic fcc Ni and fcc Ag.", "Our list of phases has no other structure of this formula, so none was compared."], "caution": "Some of these results are doubtful; see the notes after them.", "values": {"formation_energy_eV_per_atom": -0.16, "energy_above_hull_meV_per_atom": 27, "cohesive_energy_eV_per_atom": 2.91, "band_gap_eV": 0.0, "states_at_fermi_level_per_eV_per_atom": 0.6, "unenhanced_sommerfeld_coefficient_mJ_per_K2_per_mol_of_atoms": 1.42, "density_g_per_cm3": 3.54, "volume_Å3_per_atom": 26.94, "magnetic_order": "antiferromagnetic", "kind_of_order_is_decided_in_this_method": false, "net_moment_μB_per_formula_unit": 0.0, "dimensions_of_bonding": 3, "is_polar": false, "nearest_neighbours_Å": {"Ni–Ni": 2.3, "Ca–Ni": 2.86, "Ca–Ag": 3.09}, "neighbours": {"Ca1": "3 Ni (1 at 2.86 and 2 at 3.08 Å), 2 Ag at 3.16 Å and 5 Ca (2 at 3.59, 2 at 3.63 and 1 at 3.75 Å)", "Ca2": "1 Ni at 3.06 Å, 3 Ag (2 at 3.09 and 1 at 3.21 Å) and 7 Ca at 3.59 to 3.75 Å", "Ca3": "3 Ni (1 at 2.90 and 2 at 3.14 Å), 3 Ag (2 at 3.25 and 1 at 3.36 Å) and 4 Ca (2 at 3.61 and 2 at 3.63 Å)", "Ni": "2 Ni at 2.30 Å (129° apart) and 7 Ca at 2.86 to 3.14 Å", "Ag": "8 Ca at 3.09 to 3.36 Å"}, "lowest_mixture_of_other_formulas": [{"formula": "Ca5Ag3", "space_group": "I4/mcm", "share_of_atoms": 0.533, "formation_energy_eV_per_atom": -0.257, "structure_is_from": "the Materials Project"}, {"formula": "Ca4Ni3", "space_group": "C2/m", "share_of_atoms": 0.467, "formation_energy_eV_per_atom": -0.106, "structure_is_from": "our own calculations"}], "energy_above_that_mixture_meV_per_atom": 27}, "structure": {"cell": {"a": 8.08, "b": 4.16, "c": 8.536, "beta": 110.14}, "sites": [["Ca", "2e", 0.0815, 0.25, 0.2382], ["Ca", "2e", 0.3021, 0.25, 0.9165], ["Ca", "2e", 0.6592, 0.25, 0.4154], ["Ni", "2e", 0.0411, 0.25, 0.5581], ["Ag", "2e", 0.6409, 0.25, 0.8022]], "relaxed_in": "r²SCAN", "before_relaxation": {"source": "a calculated one from the Alexandria database", "space_group": "P2_1/m", "cell": {"a": 8.149, "b": 4.128, "c": 8.626, "beta": 109.11}, "sites": [["Ca", "2e", 0.0776, 0.25, 0.2401], ["Ca", "2e", 0.3033, 0.25, 0.9202], ["Ca", "2e", 0.6654, 0.25, 0.416], ["Ni", "2e", 0.048, 0.25, 0.5672], ["Ag", "2e", 0.6364, 0.25, 0.7952]]}}, "notes_on_the_results": {"notes": ["The relaxed crystal is itself among the listed phases, one from Alexandria.", "The magnetic order is undecided, since the lowest states are too close to rank with confidence. DFT often gives a metal weak moments that the real one lacks, so this one's may not be real."]}, "run_times": {"relaxation_and_ground_state": ["The learned potential PET-OMat, first guess at the structure, which DFT may not use (10 atoms): 12 s on 4 vCPUs (AMD EPYC).", "r²SCAN single point, 2 runs (10 atoms): 15 s (120 k-points, light settings) and 36 s (36 k-points, spin-polarised) on 4 vCPUs (AMD EPYC).", "r²SCAN single point, 16 runs (spin-polarised): from 11 s (10 atoms, 120 k-points, light settings) to 2.3 min (20 atoms, 168 k-points) on 16 vCPUs (AMD EPYC), summing to 9.5 min.", "r²SCAN relaxation (10 atoms, 144 k-points, spin-polarised, 7 steps): 43 s on 16 vCPUs (AMD EPYC).", "r²SCAN single point with band energies (20 atoms, 168 k-points, bands at 140 k-points, spin-polarised): 1.9 min on 16 vCPUs (AMD EPYC).", "Together these used 3.3 vCPU-hours."]}}